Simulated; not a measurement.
{"formula": "MnCoPtZn", "space_group": "F-43m", "property": "altermagnetism and spin splitting", "method": {"name": "r²SCAN", "program": "dft", "known_error": "Its classing of a given order agreed with a second analysis for all 137 antiferromagnets in our tests, so it is as sure as the calculated order and structure."}, "notes": ["The values leave out spin–orbit coupling.", "The remaining notes are on the crystal's structure and ground state.", "r²SCAN puts the magnetic metals Cr, Fe and Co too low in energy beside many of their compounds, so one that has been made can seem unstable, most of all where that element is among its competing phases.", "r²SCAN can give a metal moments that are too large, or that the real one lacks, and can choose the wrong order."], "caution": "The crystal's structure or ground state is in some doubt; see the notes after the results.", "structure": {"cell": {"a": 6.006}, "sites": [["Mn", "4a", 0, 0, 0], ["Co", "4c", 0.25, 0.25, 0.25], ["Pt", "4d", 0.75, 0.75, 0.75], ["Zn", "4b", 0.5, 0.5, 0.5]], "relaxed_in": "r²SCAN", "starting_structure": "a calculated one from the Open Quantum Materials Database"}, "values": {"is_altermagnet": false, "largest_spin_moment_within_a_sphere_μB": 3.79}, "ground_state": {"method": "r²SCAN", "program": "dft", "energy_above_hull_meV_per_atom": 71, "magnetic_order": "antiferromagnetic"}, "notes_on_the_results": {"notes": ["In the calculated order, spins are opposed in 1/4 of the Co–Mn pairs at 2.60 Å. The real crystal's pattern can be another.", "It isn't an altermagnet, since a translation takes one spin's atoms to the other's, which makes the two spins' bands the same at every k-point. None of the orders that were searched is one.", "The remaining notes are on the crystal's structure and ground state.", "In its magnetic order, a distortion strains the crystal by up to 0.4% and shifts atoms by up to 0.02 Å, which is averaged out in the structure that is given."]}}